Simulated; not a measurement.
{"formula": "C4H5N2SCl", "space_group": "Cmcm", "property": "Bader charges", "method": {"name": "r²SCAN+rVV10, with Bader's analysis of the density", "program": "our DFT code", "known_error": "In our tests on over 100 crystals, our DFT code's and VASP's mean charges of an element differed by 0.01 e in the median, and by about 0.3 e at most, in perchlorates, where our DFT code's match a calculation with all the electrons."}, "notes": ["Sites are numbered by element in the order of the structure's list, and are given only where an element's atoms differ by 0.05 e or more.", "A Bader charge is not an oxidation state: in a salt it's usually smaller, and in an alloy it also counts how the atoms share the space.", "Our own script averages the atoms' charges, and gives any maximum of the density on a bond between two like atoms of a non-metal or metalloid to those atoms.", "The remaining notes are on the crystal's structure and ground state.", "In a crystal of molecules, the gap in r²SCAN+rVV10 was typically 35 to 45% narrower than by G₀W₀ in our tests."], "structure": {"cell": {"a": 8.011, "b": 12.893, "c": 6.345}, "sites": [["C", "4c", 0, 0.0625, 0.25], ["C", "4c", 0, 0.2809, 0.25], ["C", "8g", 0.1461, 0.1191, 0.25], ["H", "4c", 0, -0.0216, 0.25], ["H", "8g", 0.2306, 0.5842, 0.25], ["H", "8g", 0.2577, 0.2609, 0.25], ["N", "8g", 0.1429, 0.2224, 0.25], ["S", "4c", 0, 0.4091, 0.25], ["Cl", "4c", 0, 0.7926, 0.25]], "relaxed_in": "r²SCAN+rVV10", "starting_structure": "a measured one from the Crystallography Open Database"}, "values": {"mean_charges_e": {"C": 0.45, "H": 0.31, "N": -1.34, "S": 0.1, "Cl": -0.76}, "charges_of_unlike_sites_e": {"C1": 0.08, "C2": 0.66, "C3": 0.53, "H1": 0.18, "H2": 0.16, "H3": 0.52}, "mean_basin_volumes_Å3": {"C": 10.1, "H": 4.7, "N": 13.0, "S": 38.3, "Cl": 34.0}}, "ground_state": {"method": "r²SCAN+rVV10", "program": "our DFT code", "energy_above_hull_meV_per_atom": 220, "magnetic_order": "none"}, "run_times": {"this_property": ["Our DFT code, r²SCAN+rVV10 single point with Bader charges (26 atoms, 120 k-points): 12 s on 16 vCPUs (AMD EPYC)."]}}